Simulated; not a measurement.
{"formula": "InTe5", "space_group": "Cm", "property": "electron–phonon coupling and superconductivity", "method": {"name": "An attempt at harmonic phonons and their coupling to the electrons by linear response in PBEsol, with spin–orbit coupling", "program": "dft", "known_error": "In our tests on 11 heavy superconductors it gave 0.4 to 3.4 times the measured transition temperatures, and typically 0.8 times."}, "notes": ["It's in PBEsol since the DFT code's linear response in r²SCAN doesn't take spin–orbit coupling."], "caution": "Some of these results are doubtful; see the notes after them.", "structure": {"cell": {"a": 7.647, "b": 4.276, "c": 11.481, "beta": 90.99}, "sites": [["In", "2a", 0, 0, 0], ["Te", "2a", 0.0675, 0, 0.4991], ["Te", "2a", 0.321, 0, 0.8567], ["Te", "2a", 0.3676, 0, 0.3366], ["Te", "2a", 0.6576, 0, 0.1462], ["Te", "2a", 0.7024, 0, 0.6615]], "relaxed_in": "r²SCAN+rVV10", "starting_structure": "a calculated one from the Alexandria database"}, "values": {"electron_phonon_coupling_lambda": null, "superconducting_temperature_K": null}, "ground_state": {"method": "r²SCAN+rVV10", "program": "dft", "energy_above_hull_meV_per_atom": 97, "magnetic_order": "none"}, "notes_on_the_results": {"notes": ["No value is given. Its phonons are real at the calculated wavevectors but come out imaginary between them, as they do in a crystal that is nearly unstable, or on a mesh that is too coarse. One such is 3.7i meV, at q = (0, 0, 0.5) in the reciprocal axes of the cell that it relaxes to, in another space group, which may be a real instability or the interpolation's fault.", "The run wasn't on the structure given, but on the one to which it relaxes again in PBEsol without dispersion forces or spin–orbit coupling.", "The remaining notes are on the crystal's structure and ground state.", "The crystal's relaxation moved far from the starting structure."]}, "run_times": {"this_property": ["PBEsol single point (6 atoms, 48 k-points): 10 s on 4 vCPUs (Intel Xeon).", "PBEsol relaxation, 2 runs (6 atoms): 73 s (225 k-points, 12 steps) and 1.9 min (576 k-points, 10 steps) on 16 vCPUs.", "PBEsol relaxation (6 atoms, 225 k-points, 8 steps): 1.9 min on 4 vCPUs (Intel Xeon).", "PBEsol+SOC DFPT electron–phonon coupling with its ground state, Boltzmann resistivity and Eliashberg equations, stopped early after an imaginary phonon, 2 runs (6 atoms, 243 k-points, 9-point q-mesh): 1.7 to 1.8 h each on 60 vCPUs (Intel Xeon).", "Together these used 213 vCPU-hours."]}}